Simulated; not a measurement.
{"formula": "W2O3(PO4)2", "space_group": "Pnma", "property": "phonon spectrum", "method": {"name": "harmonic phonons by finite displacements in r²SCAN", "program": "The DFT code for the forces and phonopy 4.13 for the interpolation, with our own scripts for the force constants and sums", "known_error": "In our tests of r²SCAN on insulators without moments, the highest optical frequency at Γ, without any longitudinal shift, was typically 1.3% from the measured one (91 crystals) and the entropy at 298 K 1.2% (62), with nine in ten within about 6 and 4%, but one soft polar mode was 30% too low."}, "notes": ["The force constants are from frozen waves at 8 distinct wavevectors, on a superlattice that is at least 12 Å across.", "The LO–TO splitting is from Born charges and ε∞ found by perturbation theory with r²SCAN.", "The sums over the modes are given whether or not the crystal survives to each temperature, and leave out anharmonicity and thermal expansion.", "An instability between the calculated wavevectors could be missed, as could a weak one to a uniform strain.", "The Debye temperature is that of a Debye spectrum with the same mean frequency, and can lie far from the usual one, which rests on the sound waves.", "The dispersion's lines are in the reciprocal axes of the conventional cell, and run from Γ up to the wave that doubles the primitive cell. A point with * is interpolated, which is least sure for the lowest branches, and can make a real mode imaginary. At ζ = 0 the longitudinal modes have their shift for that direction. Only the lowest and the highest modes are listed, and … stands for the rest.", "Wavevectors q are in the reciprocal axes of the conventional cell.", "The values leave out spin–orbit coupling.", "The remaining notes are on the crystal's structure and ground state.", "The gap in r²SCAN is typically 20 to 30% too narrow, by our tests."], "structure": {"cell": {"a": 15.841, "b": 6.256, "c": 8.019}, "sites": [["W", "4c", 0.0606, 0.25, 0.2356], ["W", "4c", 0.1975, 0.25, 0.597], ["P", "4c", 0.2449, 0.25, 0.003], ["P", "4c", 0.4153, 0.25, 0.5915], ["O", "4c", 0.1043, 0.25, 0.6985], ["O", "4c", 0.1525, 0.25, 0.0399], ["O", "4c", 0.157, 0.25, 0.376], ["O", "4c", 0.2617, 0.25, 0.8148], ["O", "4c", 0.3278, 0.25, 0.5176], ["O", "4c", 0.4813, 0.25, 0.453], ["O", "4c", 0.4881, 0.25, 0.1097], ["O", "8d", 0.0683, 0.5556, 0.206], ["O", "8d", 0.2095, 0.556, 0.5818]], "relaxed_in": "r²SCAN", "starting_structure": "a calculated one from the Materials Project"}, "values": {"has_imaginary_modes": false, "highest_frequency_cm-1": 1254, "optical_frequencies_at_gamma_cm-1": [36, 50, 53, 54, 59, 61, 66, 70, 75, 78, 88, 94, 95, 95, 101, 104, 106, 108, 108, 109, 114, 119, 122, 132, 135, 136, 140, 142, 151, 184, 185, 189, 191, 193, 193, 201, 204, 207, 208, 209, 211, 212, 214, 215, 222, 223, 228, 232, 247, 248, 252, 252, 256, 260, 265, 265, 267, 269, 274, 275, 275, 280, 281, 286, 287, 289, 293, 295, 296, 304, 308, 309, 311, 313, 314, 315, 329, 335, 344, 344, 348, 348, 353, 356, 356, 356, 360, 405, 410, 415, 417, 418, 424, 424, 429, 431, 431, 432, 440, 441, 442, 442, 444, 444, 449, 461, 466, 467, 470, 544, 548, 551, 551, 568, 571, 574, 575, 582, 585, 585, 588, 592, 592, 596, 602, 623, 624, 633, 635, 640, 640, 642, 643, 724, 755, 759, 764, 929, 929, 929, 929, 929, 929, 930, 930, 979, 980, 986, 986, 1006, 1007, 1011, 1013, 1013, 1017, 1024, 1037, 1048, 1062, 1081, 1086, 1086, 1088, 1091, 1096, 1111, 1115, 1117, 1119, 1130, 1160, 1167, 1178, 1214, 1215, 1219, 1254], "frequencies_at_zone_boundary_cm-1": {"q = (1/2, 0, 0)": [25, 25, 25, 25, 48, 48, 51, 51, 67, 67, 69, 69, 88, 88, 94, 94, 96, 96, 102, 102, 111, 111, 116, 116, 117, 117, 134, 134, 140, 140, 146, 146, 186, 186, 192, 192, 199, 199, 200, 200, 209, 209, 210, 210, 213, 213, 218, 218, 227, 227, 247, 247, 256, 256, 259, 259, 261, 261, 262, 262, 270, 270, 278, 278, 279, 279, 288, 288, 289, 289, 298, 298, 309, 309, 311, 311, 313, 313, 332, 332, 341, 341, 346, 346, 352, 352, 355, 355, 358, 358, 408, 408, 416, 416, 421, 421, 426, 426, 433, 433, 437, 437, 441, 441, 443, 443, 448, 448, 466, 466, 469, 469, 548, 548, 551, 551, 569, 569, 575, 575, 584, 584, 585, 585, 595, 595, 602, 602, 623, 623, 634, 634, 640, 640, 642, 642, 757, 757, 766, 766, 929, 929, 929, 929, 929, 929, 930, 930, 979, 979, 986, 986, 1009, 1009, 1011, 1011, 1019, 1019, 1034, 1034, 1061, 1061, 1082, 1082, 1088, 1088, 1097, 1097, 1115, 1115, 1122, 1122, 1149, 1149, 1190, 1190, 1215, 1215, 1252, 1252], "q = (1/2, 0, 1/2)": [32, 32, 37, 37, 52, 52, 72, 72, 75, 75, 81, 81, 91, 91, 95, 95, 97, 97, 103, 103, 108, 108, 113, 113, 114, 114, 123, 123, 145, 145, 171, 171, 180, 180, 187, 187, 190, 190, 209, 209, 210, 210, 210, 210, 211, 211, 223, 223, 226, 226, 235, 235, 249, 249, 252, 252, 255, 255, 263, 263, 268, 268, 276, 276, 282, 282, 285, 285, 290, 290, 296, 296, 312, 312, 312, 312, 314, 314, 335, 335, 343, 343, 345, 345, 353, 353, 356, 356, 357, 357, 413, 413, 416, 416, 427, 427, 429, 429, 431, 431, 436, 436, 441, 441, 442, 442, 445, 445, 472, 472, 477, 477, 546, 546, 550, 550, 569, 569, 575, 575, 586, 586, 587, 587, 589, 589, 592, 592, 630, 630, 630, 630, 643, 643, 645, 645, 732, 732, 785, 785, 929, 929, 929, 929, 930, 930, 930, 930, 984, 984, 1006, 1006, 1008, 1008, 1018, 1018, 1019, 1019, 1041, 1041, 1064, 1064, 1083, 1083, 1087, 1087, 1092, 1092, 1116, 1116, 1127, 1127, 1143, 1143, 1160, 1160, 1222, 1222, 1252, 1252], "q = (0, 0, 1/2)": [32, 32, 41, 41, 59, 59, 61, 61, 77, 77, 81, 81, 93, 93, 94, 94, 95, 95, 105, 105, 108, 108, 109, 109, 116, 116, 128, 128, 143, 143, 171, 171, 180, 180, 186, 186, 192, 192, 205, 205, 210, 210, 211, 211, 212, 212, 223, 223, 229, 229, 235, 235, 248, 248, 253, 253, 255, 255, 262, 262, 269, 269, 275, 275, 278, 278, 287, 287, 290, 290, 299, 299, 311, 311, 314, 314, 314, 314, 336, 336, 340, 340, 347, 347, 352, 352, 355, 355, 358, 358, 414, 414, 415, 415, 427, 427, 429, 429, 431, 431, 436, 436, 441, 441, 442, 442, 445, 445, 472, 472, 477, 477, 546, 546, 550, 550, 569, 569, 575, 575, 586, 586, 587, 587, 589, 589, 592, 592, 629, 629, 631, 631, 643, 643, 645, 645, 731, 731, 786, 786, 929, 929, 929, 929, 930, 930, 930, 930, 984, 984, 1005, 1005, 1009, 1009, 1015, 1015, 1024, 1024, 1038, 1038, 1065, 1065, 1084, 1084, 1086, 1086, 1096, 1096, 1117, 1117, 1126, 1126, 1140, 1140, 1165, 1165, 1217, 1217, 1253, 1253], "q = (0, 1/2, 0)": [52, 52, 61, 61, 66, 66, 74, 74, 91, 91, 94, 94, 106, 106, 112, 112, 123, 123, 128, 128, 143, 143, 146, 146, 161, 161, 162, 162, 163, 163, 168, 168, 174, 174, 175, 175, 193, 193, 193, 193, 200, 200, 207, 207, 218, 218, 229, 229, 235, 235, 238, 238, 244, 244, 250, 250, 254, 254, 265, 265, 270, 270, 276, 276, 281, 281, 284, 284, 289, 289, 293, 293, 301, 301, 308, 308, 340, 340, 340, 340, 362, 362, 364, 364, 376, 376, 376, 376, 396, 396, 399, 399, 404, 404, 405, 405, 412, 412, 414, 414, 431, 431, 432, 432, 454, 454, 457, 457, 465, 465, 465, 465, 539, 539, 540, 540, 567, 567, 571, 571, 581, 581, 582, 582, 593, 593, 594, 594, 638, 638, 640, 640, 648, 648, 649, 649, 713, 713, 715, 715, 966, 966, 966, 966, 971, 971, 972, 972, 1008, 1008, 1010, 1010, 1015, 1015, 1020, 1020, 1040, 1040, 1055, 1055, 1057, 1057, 1067, 1067, 1078, 1078, 1093, 1093, 1109, 1109, 1117, 1117, 1176, 1176, 1183, 1183, 1214, 1214, 1221, 1221], "q = (1/2, 1/2, 0)": [55, 55, 55, 55, 71, 71, 71, 71, 93, 93, 93, 93, 111, 111, 111, 111, 123, 123, 123, 123, 144, 144, 144, 144, 161, 161, 161, 161, 167, 167, 167, 167, 174, 174, 174, 174, 193, 193, 193, 193, 203, 203, 203, 203, 222, 222, 222, 222, 238, 238, 238, 238, 247, 247, 247, 247, 259, 259, 259, 259, 273, 273, 273, 273, 282, 282, 282, 282, 291, 291, 291, 291, 305, 305, 305, 305, 340, 340, 340, 340, 363, 363, 363, 363, 376, 376, 376, 376, 398, 398, 398, 398, 405, 405, 405, 405, 412, 412, 412, 412, 432, 432, 432, 432, 456, 456, 456, 456, 465, 465, 465, 465, 540, 540, 540, 540, 569, 569, 569, 569, 581, 581, 581, 581, 593, 593, 593, 593, 639, 639, 639, 639, 648, 648, 648, 648, 714, 714, 714, 714, 966, 966, 966, 966, 971, 971, 971, 971, 1009, 1009, 1009, 1009, 1018, 1018, 1018, 1018, 1044, 1044, 1044, 1044, 1065, 1065, 1065, 1065, 1086, 1086, 1086, 1086, 1111, 1111, 1111, 1111, 1181, 1181, 1181, 1181, 1217, 1217, 1217, 1217], "q = (1/2, 1/2, 1/2)": [65, 65, 65, 65, 78, 78, 78, 78, 88, 88, 88, 88, 114, 114, 114, 114, 122, 122, 122, 122, 132, 132, 132, 132, 159, 159, 159, 159, 168, 168, 168, 168, 176, 176, 176, 176, 191, 191, 191, 191, 206, 206, 206, 206, 224, 224, 224, 224, 237, 237, 237, 237, 255, 255, 255, 255, 264, 264, 264, 264, 272, 272, 272, 272, 280, 280, 280, 280, 292, 292, 292, 292, 300, 300, 300, 300, 343, 343, 343, 343, 362, 362, 362, 362, 375, 375, 375, 375, 394, 394, 394, 394, 407, 407, 407, 407, 411, 411, 411, 411, 434, 434, 434, 434, 455, 455, 455, 455, 472, 472, 472, 472, 542, 542, 542, 542, 570, 570, 570, 570, 574, 574, 574, 574, 593, 593, 593, 593, 638, 638, 638, 638, 650, 650, 650, 650, 716, 716, 716, 716, 965, 965, 965, 965, 971, 971, 971, 971, 1009, 1009, 1009, 1009, 1017, 1017, 1017, 1017, 1046, 1046, 1046, 1046, 1063, 1063, 1063, 1063, 1084, 1084, 1084, 1084, 1116, 1116, 1116, 1116, 1167, 1167, 1167, 1167, 1225, 1225, 1225, 1225], "q = (0, 1/2, 1/2)": [66, 66, 67, 67, 74, 74, 81, 81, 84, 84, 92, 92, 108, 108, 120, 120, 121, 121, 125, 125, 130, 130, 134, 134, 154, 154, 162, 162, 166, 166, 169, 169, 177, 177, 180, 180, 189, 189, 191, 191, 205, 205, 207, 207, 221, 221, 227, 227, 234, 234, 240, 240, 254, 254, 259, 259, 260, 260, 264, 264, 268, 268, 273, 273, 280, 280, 282, 282, 289, 289, 294, 294, 299, 299, 300, 300, 342, 342, 343, 343, 361, 361, 363, 363, 375, 375, 375, 375, 392, 392, 398, 398, 406, 406, 407, 407, 411, 411, 411, 411, 433, 433, 434, 434, 455, 455, 455, 455, 472, 472, 472, 472, 539, 539, 545, 545, 570, 570, 571, 571, 571, 571, 576, 576, 592, 592, 594, 594, 637, 637, 638, 638, 650, 650, 651, 651, 715, 715, 717, 717, 965, 965, 965, 965, 970, 970, 971, 971, 1009, 1009, 1009, 1009, 1016, 1016, 1019, 1019, 1044, 1044, 1052, 1052, 1054, 1054, 1067, 1067, 1082, 1082, 1088, 1088, 1113, 1113, 1118, 1118, 1160, 1160, 1176, 1176, 1218, 1218, 1230, 1230]}, "dispersion_cm-1": {"(ζ, 0, 0)": {"ζ = 0": [0, 0, 0, 36, 50, 53, 54, 59, 61, 67, 70, 75, 78, 88, 94, 95, 95, 101, "…", 1199, 1214, 1215, 1251, 1254], "ζ = 1/4*": [13, 14, 19, 34, 47, 52, 53, 58, 62, 68, 69, 73, 81, 90, 93, "…", 1196, 1214, 1215, 1251, 1254], "ζ = 1/2": [25, 25, 25, 25, 48, 48, 51, 51, 67, 67, 69, 69, 88, 88, 94, 94, 96, 96, 102, 102, 111, 111, 116, 116, 117, 117, 134, 134, 140, 140, "…", 1122, 1122, 1149, 1149, 1190, 1190, 1215, 1215, 1252, 1252]}, "(0, ζ, 0)": {"ζ = 0": [0, 0, 0, 36, 50, 53, 54, 59, 61, 66, 70, 75, 78, 88, 94, 95, 95, 101, "…", 1178, 1214, 1215, 1219, 1254], "ζ = 1/4*": [33, 36, 51, 58, 68, 70, 76, 81, 82, 83, 88, 91, 95, 96, 101, "…", 1184, 1213, 1213, 1217, 1239], "ζ = 1/2": [52, 52, 61, 61, 67, 67, 74, 74, 91, 91, 94, 94, 106, 106, 112, 112, 123, 123, 128, 128, 143, 143, 146, 146, 161, 161, 162, 162, 163, 163, "…", 1117, 1117, 1176, 1176, 1183, 1183, 1214, 1214, 1221, 1221]}, "(0, 0, ζ)": {"ζ = 0": [0, 0, 0, 36, 50, 53, 54, 59, 61, 66, 70, 75, 78, 88, 94, 95, 95, "…", 1185, 1214, 1219, 1253, 1254], "ζ = 1/4*": [20, 27, 35, 43, 48, 56, 60, 63, 70, 76, 77, 79, 82, 85, 88, "…", 1175, 1216, 1217, 1252, 1254], "ζ = 1/2": [32, 32, 41, 41, 59, 59, 61, 61, 77, 77, 81, 81, 93, 93, 94, 94, 95, 95, 105, 105, 108, 108, 109, 109, 116, 116, 128, 128, 143, 143, "…", 1126, 1126, 1140, 1140, 1165, 1165, 1217, 1217, 1253, 1253]}}, "density_of_states": {"bin_width_cm-1": 100, "percent_of_modes": [8, 14, 18, 11, 12, 9, 4, 2, 0, 5, 10, 4, 2]}, "mean_frequency_cm-1": 491, "mean_frequency_by_element_cm-1": {"W": 197, "P": 651, "O": 516}, "debye_temperature_of_the_mean_frequency_K": 942, "widest_gap_cm-1": 102, "branch_groups": [{"branches": 112, "range_cm-1": [0, 479], "kinetic_energy_percent": {"O": 74, "W": 20}}, {"branches": 4, "range_cm-1": [538, 552], "kinetic_energy_percent": {"O": 61, "P": 37}}, {"branches": 12, "range_cm-1": [560, 602], "kinetic_energy_percent": {"O": 54, "P": 42}}, {"branches": 8, "range_cm-1": [623, 651], "kinetic_energy_percent": {"O": 64, "P": 33}}, {"branches": 4, "range_cm-1": [711, 827], "kinetic_energy_percent": {"O": 91}}, {"branches": 36, "range_cm-1": [929, 1199], "kinetic_energy_percent": {"O": 80, "P": 19}}, {"branches": 4, "range_cm-1": [1213, 1254], "kinetic_energy_percent": {"O": 68, "P": 32}}], "zero_point_energy_meV_per_atom": 91.4, "vibrational_free_energy_meV_per_atom": {"50 K": 91, "100 K": 90, "200 K": 82, "298 K": 68, "600 K": -7, "1000 K": -158}, "vibrational_entropy_J_per_K_mol_atoms": {"50 K": 1.3, "100 K": 4.4, "200 K": 11.0, "298 K": 16.8, "600 K": 30.1, "1000 K": 41.7}, "isochoric_heat_capacity_J_per_K_mol_atoms": {"50 K": 2.6, "100 K": 6.6, "200 K": 12.6, "298 K": 16.3, "600 K": 21.5, "1000 K": 23.5}, "isochoric_specific_heat_at_298_K_J_per_g_K": 0.403, "mean_on_site_force_constant_N_per_m": {"W": 803, "P": 986, "O": 360}, "rms_displacement_along_one_axis_at_298_K_Å": {"W": 0.068, "P": 0.072, "O": 0.101}, "rms_displacement_along_one_axis_at_0_K_Å": {"W": 0.028, "P": 0.039, "O": 0.059}, "rms_displacement_by_axis_at_298_K_Å": {"W": {"a": 0.071, "b": 0.061, "c": 0.072}, "P": {"a": 0.075, "b": 0.065, "c": 0.075}, "O": {"a": 0.101, "b": 0.102, "c": 0.101}}}, "ground_state": {"method": "r²SCAN", "program": "dft", "energy_above_hull_meV_per_atom": 0, "magnetic_order": "none"}, "notes_on_the_results": {"notes": ["The optical frequencies at Γ are without the shift of the longitudinal modes, which takes none above the highest.", "The zone's boundary is listed only where a wave doubles the cell. The softest mode there has 61% of its kinetic energy on W and 30% on O. O moves furthest."]}, "run_times": {"this_property": ["r²SCAN single point, 233 runs: from 19 s (60 atoms, 32 k-points) to 2.7 min (120 atoms, 16 k-points) on 16 vCPUs, summing to 3.9 h.", "r²SCAN DFPT permittivity and Born charges with their ground state (60 atoms, 12 k-points, further k-points of its own for the field's response): 78 s on 16 vCPUs (AMD EPYC).", "phonopy, phonon spectrum and thermal properties from given force constants (60 atoms): 32 s on 4 vCPUs (Intel Xeon).", "phonopy, phonon density of states from given force constants (60 atoms): 4 s on 4 vCPUs (Intel Xeon).", "phonopy, phonon dispersion from given force constants (60 atoms): 4 s on 4 vCPUs (Intel Xeon).", "Together these used 63 vCPU-hours."]}}